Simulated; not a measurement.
{"material": "amorphous Hf₆₀Mg₂₃Ti₁₂Si₅ oxide", "family": "amorphous high-κ oxides", "design": {"base": "Hf", "second": "Si", "second_percent": 5, "third": "Mg", "third_percent": 23, "fourth": "Ti", "fourth_percent": 12, "nitrogen": 0}, "nominal_atomic_percent": {"Hf": 21.66, "Mg": 8.3, "O": 63.9, "Si": 1.81, "Ti": 4.33}, "method": "One cell of this glass, which learned potentials quenched from the melt and DFT then relaxed. One cell's values scatter about the glass's. Springs kept the hot anions from pairing. So fast a quench leaves more disorder than a real glass has, and the composition may really crystallise or unmix. VASP then calculated the cells in r²SCAN+rVV10 at one k-point, without spin. A cell counts as relaxed if no force is over 0.15 eV/Å. A learned potential proposes how the ions follow a strain or a field, and directions in which it slides are pinned. That can leave one cell's modulus a fifth too high. The moduli are Voigt's averages, an upper bound. Neighbours are counted within 1.32 times the cation's usual distance to its three nearest anions, and their means are over the cations. The mean bond length averages each kind of bond's median. The formation energy is from the elements' crystals and molecules, whose runs had their own cutoff and k-meshes, with no correction. The electrons' responses are plain r²SCAN's. The spectrum is of independent electrons on a finer mesh, with the empty bands raised by HSE06's shift. Tauc's line is fitted where α is 30,000 to 200,000 per cm, and no gap is given where it ends well below the cells' lowest transitions. The index is at 633 nm, from ε∞ in a finite field, with that spectrum's dispersion.", "check_against_measurements": {"summary": "Against measurements on dense films and bulk glasses of oxides and oxynitrides, this method's mean error, and its root-mean-square error in a change, were: density 1% low and 5% (45 cases); Young's modulus 18% low and 21% (29 cases); index 1% high and 3% (34 cases); dielectric constant κ 3% low and 37% (76 cases); Tauc gap 13% low and 23% (31 cases, and 1 with no value). Over amorphous materials of all sorts, they were 1% high and 2% for 50 bond lengths, and 1% high and 13% for 53 coordination numbers. No formation energy or thermal conductivity was compared.", "properties": {"density": {"bar": "met", "least_change_taken_as_resolved": "12%"}, "Young's modulus": {"bar": "missed, with an error in a change of 21% (23% among films), against a bar of 11% and 64% for predicting no change", "least_change_taken_as_resolved": "26%"}, "refractive index": {"bar": "missed, with an error in a change of 4.1% among films, against a bar of 3.5% and 19% for predicting no change", "least_change_taken_as_resolved": "7%"}, "dielectric constant κ": {"bar": "missed, with an error in a change of 37% (45% among films), against a bar of 15% and 90% for predicting no change", "least_change_taken_as_resolved": "57%"}, "Tauc gap": {"bar": "missed, with an error in a change of 23%, against a bar of 9% and 39% for predicting no change", "least_change_taken_as_resolved": "26%"}, "mean bond length": {"bar": "missed, with an error in a change of 2.7% among films, against a bar of 2% and 22% for predicting no change", "least_change_taken_as_resolved": "4%"}, "mean coordination number": {"bar": "missed, with an error in a change of 13% (15% among films), against a bar of 10% and 69% for predicting no change", "least_change_taken_as_resolved": "17%"}}}, "atoms_in_the_cell": {"Hf": 22, "Mg": 9, "O": 65, "Si": 1, "Ti": 5}, "density_g_per_cm3": 7.542, "youngs_modulus_gpa": 136.091, "mean_coordination": 5.919, "mean_bond_length_angstrom": 2.064, "formation_energy_ev_per_atom": -3.5, "static_dielectric_constant": 23.101, "refractive_index": 2.052, "bulk_modulus_gpa": 111.272, "shear_modulus_gpa": 52.498, "electronic_dielectric_constant": 4.08, "hse06_gap_between_levels_at_gamma_ev": 4.661, "failures": [], "structure_from_the_learned_potential": {"cubic_cell_side_angstrom": 10.631, "positions_angstrom": {"Hf": [[3.953, 3.46, 0.69], [7.736, 4.024, 5.933], [1.965, 6.06, 6.043], [5.817, 1.325, 2.356], [5.163, 6.036, 5.763], [4.287, 1.162, 8.0], [6.88, 8.214, 3.25], [9.115, 2.787, 2.48], [6.128, 5.009, 2.69], [1.717, 8.881, 4.555], [8.613, 5.14, 0.123], [8.008, 0.301, 5.31], [5.35, 6.71, 0.111], [2.241, 1.089, 2.035], [4.767, 10.532, 4.881], [10.477, 9.728, 7.03], [10.065, 10.209, 2.794], [4.514, 9.783, 0.503], [9.011, 1.944, 7.904], [10.6, 6.408, 3.049], [8.152, 9.909, 0.219], [5.843, 4.062, 8.902]], "Mg": [[7.943, 7.074, 8.348], [2.427, 6.108, 9.297], [3.37, 6.793, 2.604], [0.003, 1.036, 10.453], [3.562, 3.033, 4.326], [10.542, 3.703, 4.991], [7.1, 1.938, 10.241], [10.231, 7.726, 10.44], [10.271, 4.725, 8.114]], "O": [[5.318, 6.838, 3.835], [8.375, 5.916, 6.618], [4.162, 1.303, 0.993], [4.37, 5.591, 9.402], [0.088, 1.433, 1.858], [1.535, 5.944, 1.789], [6.706, 6.805, 1.656], [0.798, 7.863, 6.202], [7.984, 3.529, 9.112], [9.086, 1.088, 3.79], [9.218, 8.151, 7.297], [10.612, 1.223, 6.66], [8.312, 8.303, 9.886], [7.643, 1.679, 1.578], [4.066, 7.94, 1.143], [1.655, 2.804, 5.014], [5.074, 3.232, 2.758], [7.611, 2.065, 6.374], [6.104, 7.44, 7.107], [8.551, 7.175, 4.067], [3.651, 9.004, 4.388], [0.706, 10.228, 8.972], [1.359, 10.611, 3.492], [3.421, 10.042, 9.109], [8.13, 9.442, 2.26], [9.721, 9.586, 5.044], [2.302, 1.799, 7.846], [1.656, 7.924, 9.731], [4.981, 10.036, 6.979], [5.292, 8.386, 9.579], [8.779, 0.938, 9.767], [9.589, 6.494, 1.318], [9.718, 6.055, 9.349], [3.544, 4.919, 5.355], [10.03, 3.716, 0.662], [9.597, 3.622, 6.737], [2.103, 6.868, 4.117], [5.448, 9.871, 2.419], [5.954, 4.604, 7.004], [1.821, 10.174, 6.168], [10.149, 9.783, 0.739], [1.83, 1.941, 0.015], [6.332, 1.143, 4.266], [0.334, 8.358, 3.049], [5.898, 3.452, 0.263], [6.929, 5.812, 9.675], [3.734, 1.096, 3.502], [3.905, 3.001, 9.233], [8.679, 3.574, 4.271], [0.087, 4.229, 3.032], [1.559, 5.093, 7.795], [2.317, 10.034, 0.691], [8.613, 10.619, 7.266], [6.364, 4.777, 4.627], [6.007, 1.966, 8.492], [3.545, 7.172, 6.921], [7.84, 4.368, 1.917], [3.975, 1.531, 6.021], [4.411, 5.371, 1.523], [6.255, 0.072, 0.017], [0.022, 5.727, 5.186], [2.163, 4.479, 10.449], [2.473, 3.179, 2.225], [0.062, 2.81, 8.899], [6.677, 9.381, 4.905]], "Si": [[1.949, 9.53, 9.758]], "Ti": [[1.078, 4.219, 1.439], [1.833, 3.012, 9.204], [9.412, 7.158, 5.766], [4.773, 8.389, 7.773], [1.732, 1.409, 6.153]]}}, "structure_relaxed_by_dft": {"cubic_cell_side_angstrom": 10.628, "positions_angstrom": {"Hf": [[3.947, 3.444, 0.684], [7.728, 4.004, 5.939], [1.966, 6.054, 6.052], [5.827, 1.307, 2.327], [5.156, 6.009, 5.747], [4.279, 1.152, 7.984], [6.854, 8.22, 3.243], [9.117, 2.805, 2.488], [6.113, 5.005, 2.68], [1.707, 8.874, 4.552], [8.602, 5.201, 0.172], [8.011, 0.297, 5.301], [5.342, 6.712, 0.091], [2.235, 1.099, 2.037], [4.766, 10.523, 4.853], [10.483, 9.718, 7.013], [10.062, 10.225, 2.804], [4.504, 9.782, 0.504], [9.007, 1.931, 7.9], [0.019, 6.401, 3.077], [8.172, 9.914, 0.226], [5.844, 4.052, 8.893]], "Mg": [[7.963, 7.066, 8.359], [2.41, 6.106, 9.311], [3.383, 6.788, 2.604], [0.01, 1.088, 10.439], [3.562, 3.019, 4.302], [10.541, 3.69, 4.997], [7.111, 1.947, 10.244], [10.244, 7.737, 10.46], [10.242, 4.71, 8.135]], "O": [[5.298, 6.821, 3.814], [8.379, 5.874, 6.678], [4.147, 1.29, 0.998], [4.365, 5.608, 9.37], [0.1, 1.458, 1.855], [1.545, 5.948, 1.774], [6.717, 6.794, 1.634], [0.804, 7.859, 6.206], [7.968, 3.526, 9.069], [9.086, 1.117, 3.788], [9.216, 8.142, 7.284], [0.001, 1.223, 6.678], [8.306, 8.286, 9.902], [7.662, 1.699, 1.577], [4.067, 7.942, 1.14], [1.652, 2.787, 4.995], [5.075, 3.224, 2.735], [7.608, 2.048, 6.358], [6.106, 7.411, 7.075], [8.505, 7.182, 4.117], [3.642, 8.99, 4.375], [0.691, 10.231, 8.971], [1.367, 10.604, 3.485], [3.408, 10.082, 9.13], [8.129, 9.444, 2.27], [9.743, 9.646, 5.033], [2.301, 1.79, 7.839], [1.656, 7.934, 9.732], [4.955, 10.015, 6.968], [5.284, 8.412, 9.564], [8.779, 0.944, 9.766], [9.604, 6.516, 1.355], [9.732, 6.063, 9.372], [3.524, 4.913, 5.326], [10.012, 3.743, 0.662], [9.598, 3.606, 6.734], [2.07, 6.847, 4.102], [5.441, 9.847, 2.453], [5.929, 4.577, 6.984], [1.826, 10.16, 6.166], [10.158, 9.798, 0.749], [1.848, 1.968, 0.013], [6.337, 1.133, 4.242], [0.297, 8.361, 3.082], [5.897, 3.448, 0.259], [6.925, 5.807, 9.666], [3.741, 1.095, 3.487], [3.903, 3.012, 9.211], [8.686, 3.596, 4.275], [0.104, 4.232, 3.036], [1.552, 5.076, 7.8], [2.305, 10.038, 0.705], [8.625, 10.608, 7.257], [6.375, 4.778, 4.618], [5.998, 1.937, 8.512], [3.546, 7.167, 6.89], [7.834, 4.368, 1.924], [3.976, 1.525, 6.006], [4.406, 5.369, 1.499], [6.266, 0.088, 0.113], [0.027, 5.709, 5.198], [2.169, 4.481, 10.446], [2.475, 3.185, 2.222], [0.069, 2.797, 8.905], [6.67, 9.376, 4.903]], "Si": [[1.939, 9.545, 9.765]], "Ti": [[1.072, 4.218, 1.429], [1.844, 3.032, 9.179], [9.386, 7.103, 5.789], [4.788, 8.367, 7.75], [1.738, 1.396, 6.137]]}}, "run_times": ["melt and quench on the learned potential PET-MAD-S 1.6 (with VASP's single points, to correct its pressure), 6 runs (97 to 102 atoms): 5,186 to 7,651 s each on 4 vCPUs (AMD EPYC).", "r²SCAN+rVV10 relaxation in VASP, 6 runs (97 to 102 atoms): 378 to 1,944 s each on 16 vCPUs (AMD EPYC, Intel Xeon).", "r²SCAN response to a field in VASP, 4 runs (97 to 102 atoms): 788 to 1,543 s each on 16 vCPUs (AMD EPYC, Intel Xeon).", "r²SCAN+rVV10 force constants in VASP, 4 runs (97 to 102 atoms): 748 to 961 s each on 16 vCPUs (AMD EPYC).", "r²SCAN+rVV10 elastic constants in VASP, 6 runs (97 to 102 atoms): 802 to 1,901 s each on 16 vCPUs (AMD EPYC, Intel Xeon).", "HSE06 levels in VASP, 4 runs (97 to 102 atoms): 127 to 224 s each on 16 vCPUs (AMD EPYC, Intel Xeon).", "r²SCAN optical spectrum in VASP, 4 runs (97 to 102 atoms): 466 to 916 s each on 16 vCPUs (AMD EPYC, Intel Xeon)."]}